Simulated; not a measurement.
{"formula": "Sr2MgZn2Sn2(PO4)4", "space_group": "P1", "property": "band gap under pressure", "method": {"name": "r²SCAN, from cells of slightly less and more volume with the shape and atoms relaxed, at 0 K", "program": "dft", "known_error": "In our tests of r²SCAN on nine mostly stiff crystals without moments, the gap's dE/d ln V was on average 1.0 eV from the measured one and its dE/dP 7 meV per GPa, though a soft crystal's error per GPa can be many times that."}, "notes": ["The slopes leave out spin–orbit coupling, which can change them.", "The remaining notes are on the crystal's structure and ground state.", "The gap of an oxide of Zn, Cd, In or tetravalent Sn in r²SCAN is often half the real one."], "caution": "The crystal's structure or ground state is in some doubt; see the notes after the results.", "values": {"gap_slope_with_pressure_meV_per_GPa": -90.4, "gap_slope_with_log_volume_eV": 4.18, "least_direct_gap_slope_with_log_volume_eV": 3.81, "hydrostatic_bulk_modulus_GPa": 46.2}, "structure": {"cell": {"a": 5.696, "b": 8.108, "c": 9.25, "alpha": 69.43, "beta": 78.15, "gamma": 85.81}, "sites": [["Sr", "1a", 0, 0, 0], ["Sr", "1a", 0.3197, 0.5628, 0.9475], ["Mg", "1a", 0.9558, 0.402, 0.7855], ["Zn", "1a", 0.1336, 0.0841, 0.3913], ["Zn", "1a", 0.3139, 0.345, 0.3825], ["Sn", "1a", 0.5665, 0.9508, 0.5087], ["Sn", "1a", 0.744, 0.5913, 0.3992], ["P", "1a", 0.3892, 0.7991, 0.2102], ["P", "1a", 0.5114, 0.2156, 0.7093], ["P", "1a", 0.7943, 0.3374, 0.1758], ["P", "1a", 0.9449, 0.7451, 0.7259], ["O", "1a", -0.0129, 0.8095, 0.8532], ["O", "1a", 0.1551, 0.6214, 0.6964], ["O", "1a", 0.205, 0.9288, 0.2566], ["O", "1a", 0.2669, 0.2569, 0.7964], ["O", "1a", 0.3312, 0.7838, 0.0625], ["O", "1a", 0.3801, 0.6111, 0.3432], ["O", "1a", 0.5039, 0.0261, 0.71], ["O", "1a", 0.5332, 0.3782, 0.1606], ["O", "1a", 0.5533, 0.3377, 0.5326], ["O", "1a", 0.6497, 0.8548, 0.1922], ["O", "1a", 0.7176, 0.2399, 0.7842], ["O", "1a", 0.7208, 0.6262, 0.7734], ["O", "1a", 0.81, 0.1569, 0.3103], ["O", "1a", 0.9013, 0.4839, 0.2149], ["O", "1a", 0.923, 0.8998, 0.5704], ["O", "1a", 0.9499, 0.3269, 0.0223]], "relaxed_in": "r²SCAN", "starting_structure": "a calculated one from the Materials Project"}, "ground_state": {"method": "r²SCAN", "program": "dft", "energy_above_hull_meV_per_atom": 106, "band_gap_eV": 2.15, "band_gap_with_spin_orbit_eV": 2.14, "magnetic_order": "none"}, "notes_on_the_results": {"notes": ["With 2% less and more volume (steps of 0.02 in ln V), and the shape and atoms relaxed, the pressure changes by +0.96 and −0.89 GPa, which is a bulk modulus of 46.2 GPa. Each 1% of volume changes a by 0.30%, b by 0.45% and c by 0.26%, and the angles too.", "The r²SCAN gap changes by −84 meV when squeezed and by +83 meV when stretched, so dE/d ln V is 4.18 eV and dE/dP is −90.4 meV per GPa.", "The least direct gap changes by −78 meV when squeezed and by +75 meV when stretched, so its dE/d ln V is 3.81 eV and its dE/dP is −82.4 meV per GPa.", "The remaining notes are on the crystal's structure and ground state.", "Learned potentials relaxed some other structures of this formula and put them higher, and DFT didn't calculate them, so one may still be lower."]}, "run_times": {"this_property": ["r²SCAN relaxation in a fixed cell, 11 runs (27 atoms, 112 k-points): from 2.0 min (5 steps) to 5.9 min (8 steps) on 16 vCPUs (Intel Xeon), summing to 38 min.", "r²SCAN single point with band energies, 3 runs (27 atoms, 36 k-points, bands at 78 k-points): 23 to 86 s each on 16 vCPUs, summing to 2.4 min.", "Together these used 11 vCPU-hours."]}}